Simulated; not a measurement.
{"formula": "Ba3In2O5F2", "space_group": "I4/mmm", "property": "shifts of the vibrations at Γ with pressure", "method": {"name": "harmonic modes at Γ, from force constants by perturbation theory in r²SCAN, in cells with 2% less and more volume, with the shape and atoms relaxed", "program": "The DFT code, with our own scripts for the modes and their slopes", "known_error": "In our tests on 14 insulators without moments, half of 62 measured slopes, all under 10 cm⁻¹ per GPa, were met within 0.4, and nine in ten within 1.1."}, "notes": ["A Grüneisen parameter is −d ln ν/d ln V, and a slope is that times the frequency over the bulk modulus, both at zero pressure and 0 K.", "In our tests, two codes' Grüneisen parameters differed by up to 0.15 for lines above 170 cm⁻¹, and mostly by up to 0.4 for those from 90 to 150, and none under 90 was compared. For a line near 90 cm⁻¹ that pressure softens fast, they were −5.9 and −4.4.", "Polar modes are taken at their transverse frequencies.", "Wavevectors q are in the reciprocal axes of the conventional cell.", "The remaining notes are on the crystal's structure and ground state.", "The gap of an oxide of Zn, Cd, In or tetravalent Sn in r²SCAN is often half the real one."], "caution": "Some of these results are doubtful; see the notes after them.", "structure": {"cell": {"a": 4.2, "c": 22.729}, "sites": [["Ba", "2a", 0, 0, 0], ["Ba", "4e", 0, 0, 0.1765], ["In", "4e", 0, 0, 0.4082], ["O", "2b", 0, 0, 0.5], ["O", "8g", 0, 0.5, 0.1039], ["F", "4e", 0, 0, 0.296]], "relaxed_in": "r²SCAN", "starting_structure": "a calculated one from the Materials Project"}, "values": {"highest_mode_slope_cm-1_per_GPa": 8.6, "highest_mode_gruneisen_parameter": 1.21, "least_gruneisen_parameter_of_modes_from_50_cm-1": 0.2, "modes": [{"frequency_cm-1": 51, "symmetry": "Eg", "allowed_in": "Raman", "gruneisen_parameter": 0.6, "slope_cm-1_per_GPa": 0.3, "kinetic_energy_and_motion": "Ba 65%, In 24%"}, {"frequency_cm-1": 57, "symmetry": "Eu", "allowed_in": "infrared", "gruneisen_parameter": 4.2, "slope_cm-1_per_GPa": 2.5, "kinetic_energy_and_motion": "Ba 94%"}, {"frequency_cm-1": 90, "symmetry": "A2u", "allowed_in": "infrared", "gruneisen_parameter": 4.1, "slope_cm-1_per_GPa": 3.8, "kinetic_energy_and_motion": "Ba 79%"}, {"frequency_cm-1": 102, "symmetry": "Eu", "allowed_in": "infrared", "gruneisen_parameter": 3.4, "slope_cm-1_per_GPa": 3.6, "kinetic_energy_and_motion": "F 51%, Ba 31%"}, {"frequency_cm-1": 113, "symmetry": "Eg", "allowed_in": "Raman", "gruneisen_parameter": 2.8, "slope_cm-1_per_GPa": 3.3, "kinetic_energy_and_motion": "F 50%, In 25%, Ba 21%"}, {"frequency_cm-1": 121, "symmetry": "A1g", "allowed_in": "Raman", "gruneisen_parameter": 2.5, "slope_cm-1_per_GPa": 3.1, "kinetic_energy_and_motion": "Ba 78%"}, {"frequency_cm-1": 125, "symmetry": "A2u", "allowed_in": "infrared", "gruneisen_parameter": 2.1, "slope_cm-1_per_GPa": 2.7, "kinetic_energy_and_motion": "In 58%, Ba 35%"}, {"frequency_cm-1": 130, "symmetry": "Eu", "allowed_in": "infrared", "gruneisen_parameter": 1.6, "slope_cm-1_per_GPa": 2.2, "kinetic_energy_and_motion": "F 43%, O 23%, In 22%"}, {"frequency_cm-1": 150, "symmetry": "Eg", "allowed_in": "Raman", "gruneisen_parameter": 0.9, "slope_cm-1_per_GPa": 1.4, "kinetic_energy_and_motion": "F 49%, In 36%"}, {"frequency_cm-1": 165, "symmetry": "Eu", "allowed_in": "infrared", "gruneisen_parameter": 0.2, "slope_cm-1_per_GPa": 0.3, "kinetic_energy_and_motion": "O 71%, In 22%"}, {"frequency_cm-1": 185, "symmetry": "A1g", "allowed_in": "Raman", "gruneisen_parameter": 2.07, "slope_cm-1_per_GPa": 4.0, "kinetic_energy_and_motion": "In 78%"}, {"frequency_cm-1": 189, "symmetry": "B2u", "allowed_in": "neither Raman nor infrared", "gruneisen_parameter": 0.89, "slope_cm-1_per_GPa": 1.8, "kinetic_energy_and_motion": "O 100%"}, {"frequency_cm-1": 201, "symmetry": "B1g", "allowed_in": "Raman", "gruneisen_parameter": 0.9, "slope_cm-1_per_GPa": 1.9, "kinetic_energy_and_motion": "O 100%"}, {"frequency_cm-1": 214, "symmetry": "A2u", "allowed_in": "infrared", "gruneisen_parameter": 3.78, "slope_cm-1_per_GPa": 8.4, "kinetic_energy_and_motion": "F 48%, Ba 32%, O 18%"}, {"frequency_cm-1": 235, "symmetry": "A1g", "allowed_in": "Raman", "gruneisen_parameter": 3.36, "slope_cm-1_per_GPa": 8.2, "kinetic_energy_and_motion": "F 96%"}, {"frequency_cm-1": 252, "symmetry": "Eu", "allowed_in": "infrared", "gruneisen_parameter": 1.07, "slope_cm-1_per_GPa": 2.8, "kinetic_energy_and_motion": "O 88%"}, {"frequency_cm-1": 255, "symmetry": "Eg", "allowed_in": "Raman", "gruneisen_parameter": 1.12, "slope_cm-1_per_GPa": 3.0, "kinetic_energy_and_motion": "O 89%"}, {"frequency_cm-1": 340, "symmetry": "A2u", "allowed_in": "infrared", "gruneisen_parameter": 1.01, "slope_cm-1_per_GPa": 3.6, "kinetic_energy_and_motion": "O 68%, F 28%"}, {"frequency_cm-1": 403, "symmetry": "A1g", "allowed_in": "Raman", "gruneisen_parameter": 0.64, "slope_cm-1_per_GPa": 2.7, "kinetic_energy_and_motion": "O 85%"}, {"frequency_cm-1": 587, "symmetry": "Eu", "allowed_in": "infrared", "gruneisen_parameter": 1.77, "slope_cm-1_per_GPa": 10.8, "kinetic_energy_and_motion": "O 93%; stretches In–O"}, {"frequency_cm-1": 587, "symmetry": "Eg", "allowed_in": "Raman", "gruneisen_parameter": 1.77, "slope_cm-1_per_GPa": 10.8, "kinetic_energy_and_motion": "O 94%; stretches In–O"}, {"frequency_cm-1": 684, "symmetry": "A2u", "allowed_in": "infrared", "gruneisen_parameter": 1.21, "slope_cm-1_per_GPa": 8.6, "kinetic_energy_and_motion": "O 95%; stretches In–O"}], "bulk_modulus_GPa": 96, "percent_change_of_axes_for_1_percent_of_volume": {"a": 0.25, "c": 0.49}}, "ground_state": {"method": "r²SCAN", "program": "dft", "energy_above_hull_meV_per_atom": 10, "magnetic_order": "none"}, "notes_on_the_results": {"notes": ["Its harmonic spectrum, by frozen waves, has a mode of 53i cm⁻¹ at q = (1/2, 1/2, 0), so the crystal may distort at 0 K, and all of this is for the undistorted structure."]}, "run_times": {"this_property": ["r²SCAN relaxation in a fixed cell, 5 runs (12 atoms, 243 k-points): from 5 s (1 step) to 15 s (5 steps) on 16 vCPUs (AMD EPYC), summing to 52 s.", "r²SCAN DFPT Γ-point phonons with their ground state, 3 runs (12 atoms, 49 k-points): 15 to 17 s each on 16 vCPUs (AMD EPYC), summing to 48 s.", "Together these used 27 vCPU-minutes."]}}